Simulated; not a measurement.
{"subject": "A step of wet etching: the Hf–O bond of Hf(OSiH₃)₂(OH)–OSiH₃, attacked in water by OH⁻, with 3 further water molecules", "context": "The cluster is a free molecule that stands for one site of a silicate of Hf, with no lattice to hold it. A metal starts with at most four neighbours here, fewer than it has in many solids, and so may react far more easily than its film. Its levels include its uptake of water, which is taken to be fast, so they aren't like for like with a nonmetal's. It can take up only the case's own few waters, which it shares with any second metal, so it may still have too few. The etchant is met in TMAH, KOH and ammonia baths. Clusters and etchants are crossed systematically, so this needn't be a workable etch, and one step's rate isn't a film's etch rate.", "cluster_smiles": "[OH][Hf:1]([O][SiH3])([O][SiH3])[O:2][SiH3]", "etchant_smiles": "[OH-:3]", "numbered_atoms": "1 is the centre, 2 leaves it, and 3 or an atom like it attacks. Protons on N, O, S and halogens are free to move, so the names are of the starting forms.", "total_charge": -1, "method": {"search": "A learned potential (OrbMol-v2), with a correction for the solvent that we fitted to DFT, searched at random for the complexes, intermediates and saddles, with protons passing directly or by way of the other molecules. It kept only paths on which the named etchant breaks the named bond, though a water may bind the centre too, and which leave the cluster's other bonds whole. So an attack by another of the molecules, on another bond or on a capping group may be faster. It also left out structures with a further bridge to a metal, which can be much lower. Most of that search ran on a quicker network that we taught to copy the potential, which then refined the lowest. A second search tried more of the waters on each metal, and other ways of sharing them and their protons, at the minima and saddles of the likelier paths, and a third did so again at those that then seemed to decide the barrier. DFT converged those that seemed clearly lower, and ωB97M-V chose among them. B3LYP-D4 binds each of a metal's ligands about 10 kJ/mol more weakly than ωB97M-V. That, and its liking for H₃O⁺, were then allowed for in choosing those forms, the paths and the side wells. All structures are closed shells, so no path by way of radicals, or of the solid's own electrons and holes, was searched.", "structures_and_vibrations": "B3LYP-D4 in PySCF, in a C-PCM continuum of water with SMD's radii (but at least 2 Å for metals), then converged the lowest candidates, followed each saddle downhill to both its ends by relaxations in short steps, and gave the vibrations, by differences of its forces. Its basis is def2-SVP on H to F, and def2-TZVP on heavier atoms without the main groups' f functions, with diffuse functions on N, chalcogens and halogens. Every structure, vibration and energy here is from DFT or beyond. ", "energies": "Final energies are single points by PySCF, in the def2-TZVPD basis with density fitting, in SMD's continuum of water at 25 °C, with SMD18's radii for Br and I and at least 2 Å for each metal. Elements past Kr have def2's scalar-relativistic core potentials, and there is no other relativity, no spin–orbit coupling and no counterpoise correction. The second continuum is C-PCM, with 1.2 times the van der Waals radii (1.32 Å for H, and at least 2.4 Å for metals) and no surface tensions. The values in a vacuum are on the same structures. There most ions with two or more negative charges don't bind their last electrons, which only the basis holds in. CCSD(T) is a composite estimate of its basis limit in a vacuum, with ωB97M-V's solvation energy added: Hartree–Fock in quadruple zeta, MP2's correlation extrapolated from triple and quadruple zeta (both by PySCF), and Psi4's DLPNO-CCSD(T) less its local MP2 in triple zeta, with its normal cut-offs, but for a tight one on pairs and looser ones on triples. The bases are jun-cc-pV(n+d)Z for H, B to F and Al to Cl, cc-pwCVnZ for the d block, and aug-cc-pwCVnZ less its highest diffuse shell for the heavier p block, with core potentials from Cu on. The d block's outer cores and the heavier p block's d shells are correlated, and other cores are frozen. On 14 small reactions of ours, the local approximation was 0.014 eV (0.6% of their mean size) from canonical CCSD(T) on average, and at most 0.04 eV (3%), and bound every complex a little too weakly.", "charges_and_bond_orders": "Charges, Wiberg's bond orders (both in intrinsic atomic orbitals) and frontier levels are ωB97M-V's in SMD. Atoms are numbered by their lines in that point's own structure, and angles are in degrees.", "free_energies": "A free energy adds to each method's energy the zero-point and thermal terms of a rigid rotor and harmonic oscillator, with Grimme's free-rotor entropy for soft modes, at 1 mol/L. Each state is the lowest arrangement that was found for it, with no symmetry number or entropy of conformers, so values are for one bond. Changes of conformer and of hydrogen bonds, the moves of protons away from an intermediate's centre or within the reactants' and products' complexes, and a metal's uptake of water are all taken to be fast.", "barriers_and_rates": "The barrier is the largest rise in free energy along the path, from the separate reactants, their complex, or any intermediate that is reached before that rise's top. B3LYP-D4, with estimated thermal terms, judges which minima off the path are so reached. But where such a minimum seemed deep enough to raise the barrier, and its way in lay within about 30 kJ/mol of that top, ωB97M-V at 25 °C settles it for all methods. Every method's barrier is along the path that is lowest by ωB97M-V, which needn't be its own lowest. Rates are Eyring's, with no tunnelling or recrossing. The continuum is that of pure water at 25 °C at every temperature, which is a rough stand-in for a hot or concentrated bath, and its own entropy is counted in the energy. Bringing molecules together costs a gas's entropy here, so a barrier from the separate reactants probably grows too fast with temperature, by roughly 15 kJ/mol in 100 K, and these rates give no reliable activation energy."}, "known_errors": "These calculations missed their check against measurements, in every method. On 31 measured rates of molecules in water, ωB97M-V's barriers are 13 kJ/mol (17%) off on average, which is over a hundredfold in rate. It orders 49 of 53 clearly different pairs of molecules' rates rightly, but its differences are about as far off as the measured ones are large. Against 19 etch rates of Si, Ge and their compounds, each taken as one site's barrier, it's 27 kJ/mol (30%) off, and orders only 16 of 21 clear pairs rightly, so it doesn't predict selectivities. Its 22 activation energies are 30 kJ/mol (51%) too low on average. No molecule tested an oxidation, fluoride's attack on Si, or any bond of Si or Ge but Si–O, and nothing tested HfO₂, ZrO₂, a low-k film or any III–V compound but AlN. For metals, ωB97M-V's barriers are 15 kJ/mol (29%) too low on average for eight exchanges on dissolved Al and Ga. Against nine etch rates of metals' oxides they are 44 (54%) too low, and order only 8 of 14 clear pairs rightly. Water's own path also runs in such a bath, so a barrier above water's doesn't mean that this etchant slows the step. In our own tests, three new searches in place of the one, with an earlier and less thorough way of following them up, moved 102 barriers by 4 kJ/mol (6%) on average, 13 of them by over 10, and by at most 26. Converging and vibrating the structures again in a triple-zeta basis on every atom moved 21 smaller cases' barriers by 1.2 kJ/mol (1.4%) on average, and by at most 4. The forces leave out the grid's response. Adding it, on a finer grid, moved 34 structures' free energies by 0.3 kJ/mol on average (0.4% of a typical barrier), and by at most 3.", "separate_reactants": {"about": "The zero of every level is the cluster alone at 1 mol/L, and the etchant together with its waters at 1 mol/L, each in the continuum. Its metal has taken up no more water there, so the other levels include any that it then binds.", "cluster": {"centre": "Hf2", "centre's_charge": 1.88, "centre's_neighbours": [{"atoms": "Hf2–O7", "group": "O(Si), which leaves", "length_ang": 1.974, "bond_order": 0.85, "charge": -0.94, "hydrogen_bonds_accepted": 0}, {"atoms": "Hf2–O1", "group": "OH", "length_ang": 1.988, "bond_order": 0.88, "charge": -0.87, "hydrogen_bonds_accepted": 0, "angle_from_the_leaving_atom": 110}, {"atoms": "Hf2–O3", "group": "O(Si)", "length_ang": 1.974, "bond_order": 0.84, "charge": -0.94, "hydrogen_bonds_accepted": 0, "angle_from_the_leaving_atom": 108}, {"atoms": "Hf2–O5", "group": "O(Si)", "length_ang": 1.975, "bond_order": 0.85, "charge": -0.94, "hydrogen_bonds_accepted": 0, "angle_from_the_leaving_atom": 110}], "highest_filled_eV": -10.66, "lowest_empty_eV": 0.574}, "etchant_with_its_waters": {"molecules": "OH⁻ + 3 H₂O", "highest_filled_eV": -9.85}}, "mechanism": "hydrolysis, in which the metal's uptake of water isn't counted as a step of its own", "lowest_path_found": [{"point": "the reactants' complex", "molecules": "HfSi₃H₁₃O₆⁻ + 2 H₂O", "free_energy_at_25_C_kJ_per_mol": {"ωB97M-V": -87.8, "PBE0-D3(BJ)": -68.9, "r²SCAN-D4": -83.4, "LC-ωPBE-D3(BJ)": -78.3, "ωB97M-V in C-PCM": -118.5}, "energy_without_thermal_terms_by_ωB97M-V_kJ_per_mol": -179.4, "centre": "Hf2", "centre's_charge": 1.66, "centre's_neighbours": [{"atoms": "Hf2–O7", "group": "O(Si), which leaves", "length_ang": 2.039, "bond_order": 0.73, "charge": -0.96, "hydrogen_bonds_accepted": 0}, {"atoms": "Hf2–O1", "group": "OH", "length_ang": 2.108, "bond_order": 0.62, "charge": -0.89, "hydrogen_bonds_accepted": 1, "angle_from_the_leaving_atom": 98}, {"atoms": "Hf2–O3", "group": "O(Si)", "length_ang": 2.062, "bond_order": 0.66, "charge": -0.98, "hydrogen_bonds_accepted": 0, "angle_from_the_leaving_atom": 92}, {"atoms": "Hf2–O5", "group": "O(Si)", "length_ang": 2.054, "bond_order": 0.69, "charge": -0.97, "hydrogen_bonds_accepted": 0, "angle_from_the_leaving_atom": 94}, {"atoms": "Hf2–O9", "group": "OH", "length_ang": 2.11, "bond_order": 0.61, "charge": -0.89, "hydrogen_bonds_accepted": 1, "angle_from_the_leaving_atom": 97}, {"atoms": "Hf2–O12", "group": "OH₂", "length_ang": 2.325, "bond_order": 0.31, "charge": -0.73, "hydrogen_bonds_accepted": 0, "angle_from_the_leaving_atom": 179}]}, {"point": "saddle 1", "what": "Between the two ends of its descents, Hf2–O7 breaks.", "unstable_mode_per_cm": "40i", "that_mode_mostly_changes": ["Hf2–O7"], "free_energy_at_25_C_kJ_per_mol": {"ωB97M-V": -26.6, "PBE0-D3(BJ)": -14.2, "r²SCAN-D4": -24.6, "LC-ωPBE-D3(BJ)": -21.4, "ωB97M-V in C-PCM": -47.3}, "energy_without_thermal_terms_by_ωB97M-V_kJ_per_mol": -116.0, "centre": "Hf2", "centre's_charge": 1.73, "centre's_neighbours": [{"atoms": "Hf2–O7", "group": "OH(Si), which leaves", "length_ang": 3.377, "bond_order": 0.04, "charge": -0.89, "hydrogen_bonds_accepted": 1}, {"atoms": "Hf2–O1", "group": "OH", "length_ang": 2.009, "bond_order": 0.85, "charge": -0.87, "hydrogen_bonds_accepted": 0, "angle_from_the_leaving_atom": 171}, {"atoms": "Hf2–O3", "group": "O(Si)", "length_ang": 2.044, "bond_order": 0.72, "charge": -0.96, "hydrogen_bonds_accepted": 0, "angle_from_the_leaving_atom": 76}, {"atoms": "Hf2–O5", "group": "O(Si)", "length_ang": 2.041, "bond_order": 0.69, "charge": -0.98, "hydrogen_bonds_accepted": 0, "angle_from_the_leaving_atom": 70}, {"atoms": "Hf2–O9", "group": "OH", "length_ang": 2.085, "bond_order": 0.65, "charge": -0.88, "hydrogen_bonds_accepted": 1, "angle_from_the_leaving_atom": 72}, {"atoms": "Hf2–O12", "group": "OH", "length_ang": 2.096, "bond_order": 0.63, "charge": -0.9, "hydrogen_bonds_accepted": 1, "angle_from_the_leaving_atom": 92}]}, {"point": "the products' complex", "molecules": "HfSi₂H₁₁O₆⁻ + SiH₄O + H₂O", "free_energy_at_25_C_kJ_per_mol": {"ωB97M-V": -60.3, "PBE0-D3(BJ)": -42.8, "r²SCAN-D4": -57.7, "LC-ωPBE-D3(BJ)": -52.2, "ωB97M-V in C-PCM": -87.7}, "energy_without_thermal_terms_by_ωB97M-V_kJ_per_mol": -150.3, "centre": "Hf2", "centre's_charge": 1.68, "centre's_neighbours": [{"atoms": "Hf2–O7", "group": "OH(Si), which leaves", "length_ang": 3.75, "bond_order": 0, "charge": -0.94, "hydrogen_bonds_accepted": 1}, {"atoms": "Hf2–O1", "group": "OH", "length_ang": 2.109, "bond_order": 0.61, "charge": -0.89, "hydrogen_bonds_accepted": 1}, {"atoms": "Hf2–O3", "group": "O(Si)", "length_ang": 2.057, "bond_order": 0.69, "charge": -0.98, "hydrogen_bonds_accepted": 0}, {"atoms": "Hf2–O5", "group": "O(Si)", "length_ang": 2.057, "bond_order": 0.68, "charge": -0.98, "hydrogen_bonds_accepted": 0}, {"atoms": "Hf2–O9", "group": "OH", "length_ang": 2.133, "bond_order": 0.56, "charge": -0.88, "hydrogen_bonds_accepted": 1}, {"atoms": "Hf2–O11", "group": "OH", "length_ang": 2.031, "bond_order": 0.8, "charge": -0.89, "hydrogen_bonds_accepted": 0}, {"atoms": "Hf2–O12", "group": "OH₂", "length_ang": 2.358, "bond_order": 0.28, "charge": -0.73, "hydrogen_bonds_accepted": 0}]}], "barrier": {"at_25_C_kJ_per_mol": {"ωB97M-V": 61.2, "PBE0-D3(BJ)": 54.7, "r²SCAN-D4": 58.8, "LC-ωPBE-D3(BJ)": 56.9, "ωB97M-V in C-PCM": 71.1}, "range_over_the_methods_kJ_per_mol": 16.4, "that_range_as_percent_of_ωB97M-V's_barrier": 27, "by_ωB97M-V_it_runs": "from the reactants' complex to saddle 1", "its_parts_by_ωB97M-V_kJ_per_mol": {"energy_in_a_vacuum": 85.1, "the_continuum": -21.7, "zero_point_energy": -4.4, "thermal_enthalpy": -1.7, "minus_T_times_entropy": 3.9}, "the_same_rise_by_the_structures'_B3LYP-D4_kJ_per_mol": 46.5}, "rates": [{"celsius": 25, "barrier_by_ωB97M-V_kJ_per_mol": 61.2, "log10_of_the_rate_per_second_with_1_mol_per_L_of_etchant": {"ωB97M-V": 2.1, "PBE0-D3(BJ)": 3.2, "r²SCAN-D4": 2.5, "LC-ωPBE-D3(BJ)": 2.8, "ωB97M-V in C-PCM": 0.3}}, {"celsius": 80, "barrier_by_ωB97M-V_kJ_per_mol": 61.8, "log10_of_the_rate_per_second_with_1_mol_per_L_of_etchant": {"ωB97M-V": 3.7, "PBE0-D3(BJ)": 4.7, "r²SCAN-D4": 4.1, "LC-ωPBE-D3(BJ)": 4.4, "ωB97M-V in C-PCM": 2.3}}], "net_reaction": {"about": "That bond's reaction with the neutral reagent, between separate molecules in the continuum with no explicit water, each at 1 mol/L but for water, which is pure. Against eight measured equilibria, ωB97M-V's net reactions are 28 kJ/mol (109%) too favourable for the four in which HF replaces a borate's OH, and 6 (47%) off on average for the rest.", "smiles": "O + [OH][Hf]([O][SiH3])([O][SiH3])[O][SiH3] >> O[SiH3] + [OH][Hf]([OH])([O][SiH3])[O][SiH3]", "free_energy_at_25_C_kJ_per_mol": {"ωB97M-V": 14.5, "PBE0-D3(BJ)": 15.2, "r²SCAN-D4": 14.0, "LC-ωPBE-D3(BJ)": 16.1, "CCSD(T)": 17.8, "ωB97M-V in C-PCM": 15.4}, "energy_without_thermal_terms_by_ωB97M-V_kJ_per_mol": 32.4}, "starts_in_the_search": 12113, "series": ["M(OSiH₃)₂(OH)–OSiH₃, in which what changes is the element M", "Hf(OSiH₃)₂(OH)–OSiH₃ with each etchant"], "structures_ang": {"the separate cluster": ["O -0.761 1.663 2.297", "Hf -0.281 0.534 0.733", "O -0.406 1.582 -0.936", "Si -0.397 2.247 -2.426", "O -1.557 -0.973 0.693", "Si -2.370 -2.359 0.408", "O 1.567 -0.136 0.908", "Si 3.041 -0.835 0.879", "H -0.296 2.467 2.571", "H 0.920 2.038 -3.082", "H -1.450 1.631 -3.275", "H -0.655 3.708 -2.338", "H -1.476 -3.373 -0.212", "H -2.900 -2.913 1.681", "H -3.511 -2.110 -0.511", "H 3.834 -0.413 2.063", "H 3.779 -0.439 -0.350", "H 2.916 -2.316 0.897"], "the reactants' complex": ["O -0.111 2.170 -0.309", "Hf -0.094 0.062 -0.360", "O -2.121 0.038 0.015", "Si -3.585 -0.628 0.165", "O 1.954 0.107 -0.508", "Si 3.485 0.198 -0.002", "O -0.383 -0.159 -2.366", "Si -1.560 -0.243 -3.480", "O 0.028 -1.988 0.120", "O 1.198 2.849 1.908", "O 1.346 -2.114 2.428", "O 0.199 0.310 1.934", "H -0.973 2.610 -0.299", "H -3.520 -2.119 0.130", "H -4.500 -0.199 -0.931", "H -4.231 -0.245 1.454", "H 3.833 -0.925 0.918", "H 3.752 1.468 0.734", "H 4.438 0.142 -1.148", "H -0.984 -0.460 -4.836", "H -2.364 1.011 -3.528", "H -2.501 -1.365 -3.205", "H -0.790 -2.497 0.205", "H 0.750 2.721 1.021", "H 2.147 2.869 1.709", "H 2.297 -2.123 2.240", "H 0.902 -2.198 1.533", "H 0.671 1.153 2.145", "H 0.716 -0.442 2.311"], "saddle 1": ["O 1.296 2.259 2.439", "Hf 0.259 1.111 1.157", "O 1.402 -0.558 1.455", "Si 2.105 -2.011 1.525", "O 1.035 1.388 -0.710", "Si 1.081 2.173 -2.127", "O -1.034 -1.145 -0.997", "Si 0.086 -1.667 -2.089", "O -1.283 0.107 2.138", "O -1.781 -2.321 1.247", "O -2.814 1.018 -1.015", "O -1.246 2.503 0.725", "H 0.985 3.147 2.663", "H 3.298 -2.092 0.636", "H 2.563 -2.318 2.911", "H 1.171 -3.101 1.119", "H 2.067 1.544 -3.049", "H -0.241 2.173 -2.812", "H 1.486 3.597 -1.944", "H 0.083 -0.690 -3.200", "H -0.276 -3.011 -2.613", "H 1.447 -1.752 -1.508", "H -2.133 0.565 2.191", "H -1.123 -2.938 1.599", "H -1.593 -1.440 1.694", "H -2.320 1.609 -0.396", "H -2.224 0.237 -1.085", "H -1.279 -1.698 -0.199", "H -1.016 3.310 0.243"], "the products' complex": ["O 0.026 0.207 -2.812", "Hf 0.011 1.107 -0.905", "O -0.110 1.566 1.097", "Si 0.333 1.280 2.626", "O 2.066 1.024 -0.941", "Si 3.440 0.248 -0.582", "O -2.306 -1.322 0.767", "Si -2.964 -1.189 2.270", "O -2.072 0.660 -0.801", "O 0.921 -2.272 -2.441", "O -0.183 3.027 -1.541", "O 0.282 -1.081 -0.070", "H -0.818 0.118 -3.276", "H 1.765 1.631 2.857", "H -0.479 2.086 3.581", "H 0.166 -0.152 3.002", "H 3.477 -0.200 0.839", "H 4.621 1.131 -0.799", "H 3.631 -0.964 -1.432", "H -4.420 -1.493 2.249", "H -2.289 -2.166 3.158", "H -2.788 0.182 2.814", "H -2.525 0.482 -1.637", "H 0.635 -1.348 -2.705", "H 1.887 -2.270 -2.523", "H 0.066 3.304 -2.434", "H -0.568 -1.392 0.318", "H -2.314 -0.507 0.132", "H 0.509 -1.697 -0.810"]}, "run_times": ["search by a learned potential (OrbMol-v2) plus a model of solvation (29 atoms): 451 s on 32 vCPUs (Intel Xeon).", "convergence of saddles, with the descents to their ends, by B3LYP-D4 in C-PCM water, in PySCF, 3 runs (29 atoms): 496 to 941 s each on 16 vCPUs (AMD EPYC, Intel Xeon).", "relaxation of the lowest candidates by B3LYP-D4 in C-PCM water, in PySCF, 2 runs (29 atoms): 745 to 794 s each on 16 vCPUs (AMD EPYC, Intel Xeon).", "search by a learned potential (OrbMol-v2) plus a model of solvation, 6 runs (11 to 29 atoms): 97 to 880 s each on 16 vCPUs (AMD EPYC, Intel Xeon).", "vibrations by B3LYP-D4 in C-PCM water, in PySCF, 3 runs (29 atoms): 692 to 924 s each on 32 vCPUs (AMD EPYC).", "def2-TZVPD single points in PySCF, in four functionals in SMD water, and in ωB97M-V also in C-PCM and a vacuum, 4 runs (29 atoms): 589 to 978 s each on 8 vCPUs (AMD EPYC, Intel Xeon).", "relaxation of the lowest candidates by B3LYP-D4 in C-PCM water, in PySCF, 2 runs (15 to 18 atoms): 235 to 294 s each on 8 vCPUs (AMD EPYC).", "vibrations by B3LYP-D4 in C-PCM water, in PySCF, 2 runs (15 to 18 atoms): 195 to 305 s each on 16 vCPUs (AMD EPYC).", "relaxation of the lowest candidates by B3LYP-D4 in C-PCM water, in PySCF, 3 runs (3 to 11 atoms): 17 to 108 s each on 4 vCPUs (AMD EPYC).", "vibrations by B3LYP-D4 in C-PCM water, in PySCF, 3 runs (3 to 11 atoms): 7 to 101 s each on 4 vCPUs (AMD EPYC).", "search by a learned potential (OrbMol-v2) plus a model of solvation, 2 runs (3 to 6 atoms): 10 to 18 s each on 4 vCPUs (AMD EPYC).", "def2-TZVPD single points in PySCF, in four functionals in SMD water, and in ωB97M-V also in C-PCM and a vacuum, 5 runs (3 to 18 atoms): 18 to 755 s each on 4 vCPUs (AMD EPYC)."]}